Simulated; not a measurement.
{"formula": "AgBiPtS3", "space_group": "P2_12_12_1", "property": "band gap", "method": {"name": "HSE06, without phonons or spin–orbit coupling, but for the values that name the coupling", "program": "dft", "known_error": "In our tests on nine compounds of Pd, Pt or Ir without moments, none an oxide, fluoride or chloride, HSE06 missed the measured gap by 0.3 eV on average, either way."}, "notes": ["HSE06's band edges were sought on its k-mesh, at points where the ground state's bands lie at or near their edges, and where its own levels pointed to a narrower gap. So a place that symmetry doesn't fix is usually taken from those bands, and is only rough.", "The change that spin–orbit coupling makes to the gap is from HSE06 made self-consistent with it.", "Coordinates of k are in the reciprocal axes of the conventional cell."], "caution": "The crystal's structure or ground state is in some doubt; see the notes after the results.", "structure": {"cell": {"a": 4.796, "b": 8.052, "c": 13.627}, "sites": [["Ag", "4a", 0.0392, 0.1691, 0.4453], ["Bi", "4a", 0.0677, 0.1635, 0.1279], ["Pt", "4a", 0.0124, 0.5986, 0.7445], ["S", "4a", 0.1961, 0.1076, 0.9127], ["S", "4a", 0.2306, 0.3437, 0.7115], ["S", "4a", 0.1995, 0.5758, 0.9005]], "relaxed_in": "r²SCAN", "starting_structure": "a calculated one from the Open Quantum Materials Database"}, "values": {"band_gap_eV": 1.49, "gap_type": "indirect, but nearly direct", "valence_top_at": "near k = (0.17, 0, 0)", "conduction_bottom_at": "near k = (0.29, 0, 0)", "least_direct_gap_eV": 1.51, "least_direct_gap_at": "near k = (0.2, 0, 0)", "band_gap_with_spin_orbit_eV": 1.18, "gap_type_with_spin_orbit": "direct, or nearly so", "least_direct_gap_with_spin_orbit_eV": 1.18}, "ground_state": {"method": "r²SCAN", "program": "dft", "energy_above_hull_meV_per_atom": 12, "band_gap_eV": 0.92, "band_gap_with_spin_orbit_eV": 0.68, "magnetic_order": "none"}, "notes_on_the_results": {"notes": ["At their nearest, the two edges' k-points lie 0.16 Å⁻¹ apart.", "The coupling changes the ground state's gap by at most a third, and on average narrows its direct gaps by under a third of the least one, so the bands are taken not to be inverted by it.", "The remaining notes are on the crystal's structure and ground state.", "The crystal's relaxation moved far from the starting structure.", "The ground state's band edges weren't searched for again with spin–orbit coupling, so its gap with that may be too wide."]}, "run_times": {"this_property": ["HSE06 single point with band energies (24 atoms, 30 k-points, bands at 11 k-points): 86 s on 32 vCPUs (AMD EPYC).", "HSE06 single point with band energies, 2 runs (24 atoms): 62 s (8 k-points, bands at 9 k-points) and 97 s (18 k-points, bands at 11 k-points) on 16 vCPUs (AMD EPYC).", "HSE06+SOC single point with band energies (24 atoms, 18 k-points, bands at 4 k-points): 4.3 min on 32 vCPUs (AMD EPYC).", "Together these used 3.8 vCPU-hours."]}}